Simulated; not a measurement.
{"formula": "Cs2OsS4", "space_group": "P2_1/m", "property": "relaxed structure and formation energy", "method": {"name": "r²SCAN+rVV10", "program": "dft"}, "notes": ["The values with spin–orbit coupling rest on a further run, with no atom moved and the spins started along c. All the others leave it out.", "The hull is built from a list of measured and predicted phases of these elements, in the same method. Most of those were relaxed by a learned potential and then loosely by DFT, which in a few left the potential's cell as it was.", "In our tests the cohesive energies of 22 transition metals missed by 0.4 eV per atom on average, and a compound carries its elements' errors in proportion.", "A label such as Cs1 counts that element's sites, in the structure's order.", "The formation energy is relative to bcc Cs, hcp Os and orthorhombic S₈.", "Our list of phases has no other structure of this formula, so none was compared.", "Its gap is called direct or indirect in the zone of the magnetic cell, which is twice as large as the crystal's primitive cell and folds its bands.", "Without a U, the gap in r²SCAN+rVV10 of a compound with moments on an open d shell can be several times too narrow.", "The magnetic orders were compared without spin–orbit coupling, which is strong on Os, and can change which is lowest.", "r²SCAN+rVV10 can choose the wrong magnetic order, or give one to a crystal that really has none."], "caution": "Some of these results are doubtful; see the notes after them.", "structure": {"cell": {"a": 6.945, "b": 7.115, "c": 9.894, "beta": 111.02}, "sites": [["Cs", "2e", 0.1207, 0.25, 0.3833], ["Cs", "2e", 0.2954, 0.25, 0.9817], ["Os", "2e", 0.659, 0.25, 0.76], ["S", "2e", 0.808, 0.25, 0.9956], ["S", "2e", 0.8878, 0.25, 0.6577], ["S", "4f", 0.535, 0.5039, 0.3052]], "relaxed_in": "r²SCAN+rVV10", "before_relaxation": {"source": "a calculated one from the Alexandria database", "space_group": "P2_1/m", "cell": {"a": 7.505, "b": 7.224, "c": 10.363, "beta": 105.86}, "sites": [["Cs", "2e", 0.2073, 0.25, 0.4382], ["Cs", "2e", 0.2798, 0.25, 0.9684], ["Os", "2e", 0.6877, 0.25, 0.7764], ["S", "2e", 0.8105, 0.25, 0.9932], ["S", "2e", 0.8986, 0.25, 0.6665], ["S", "4f", 0.4898, 0.5068, 0.2763]]}}, "values": {"formation_energy_eV_per_atom": -0.8, "energy_above_hull_meV_per_atom": 89, "cohesive_energy_eV_per_atom": 4.01, "band_gap_eV": 0.71, "gap_is_direct": true, "least_direct_gap_eV": 0.71, "density_g_per_cm3": 4.25, "volume_Å3_per_atom": 32.6, "magnetic_order": "antiferromagnetic", "kind_of_order_is_decided_in_this_method": true, "net_moment_μB_per_formula_unit": 0.0, "formation_energy_with_spin_orbit_eV_per_atom": -0.8, "band_gap_with_spin_orbit_eV": 0.63, "dimensions_of_bonding": 3, "is_polar": false, "nearest_neighbours_Å": {"Os–S": 2.16, "Cs–S": 3.43}, "neighbours": {"Cs1": "10 S (8 at 3.58 to 3.71 and 2 at 4.26 Å) and 3 Os (1 at 4.23 and 2 at 4.31 Å) [1 more S at 5.04 Å]", "Cs2": "9 S at 3.43 to 3.86 Å", "Os": "4 S (2 at 2.16, 1 at 2.17 and 1 at 2.18 Å) [OsS₄ tetrahedron]", "S1": "1 Os at 2.18 Å and 5 Cs at 3.44 to 3.67 Å", "S2": "1 Os at 2.17 Å and 4 Cs (1 at 3.43, 2 at 3.58 and 1 at 3.62 Å)", "S3": "1 Os at 2.16 Å and 5 Cs at 3.53 to 4.26 Å"}, "shortest_distances_of_other_pairs_Å": {"Cs–Os": 3.89}, "lowest_mixture_of_other_formulas": [{"formula": "Cs2S2", "space_group": "Pbam", "share_of_atoms": 0.571, "formation_energy_eV_per_atom": -1.16, "structure_is_by_analogy": true}, {"formula": "OsS2", "space_group": "Pa-3", "share_of_atoms": 0.429, "formation_energy_eV_per_atom": -0.528, "structure_is_from": "the Materials Project"}], "energy_above_that_mixture_meV_per_atom": 89}, "notes_on_the_results": {"notes": ["DFT reaches this structure both by itself and after a learned potential has taken the relaxation's first steps. No distortion of lower symmetry was looked for, except any that an order of spins or orbitals brings, so the crystal may be unstable against one.", "The crystal's relaxation moved far from the starting structure.", "The Cs₂S₂ in the mixture lies 13 meV per atom below a measured form, which is in space group Immm (COD 1529661)."], "on_the_method": {"known_error": "On compounds with a large volume per atom in our tests, it missed measured formation enthalpies by 0.06 eV per atom and volumes by 1.7% on average. Its competing phases and elements may have used any of our builds. Put on one zero, their energies agreed within 0.13 meV per atom in nine of ten, but about one magnetic run in fifty ended in another state."}}, "run_times": {"relaxation_and_ground_state": ["The learned potential PET-MAD, first guess at the structure, which DFT may not use (14 atoms): 12 s on 4 vCPUs (AMD EPYC).", "r²SCAN+rVV10 single point, 3 runs (14 atoms): from 14 s (54 k-points, light settings) to 21 s (24 k-points, spin-polarised) on 4 vCPUs (Intel Xeon), summing to 54 s.", "r²SCAN+rVV10 single point, 26 runs (spin-polarised): from 9 s (14 atoms, 60 k-points, light settings) to 41 s (28 atoms, 45 k-points) on 16 vCPUs, summing to 8.8 min.", "r²SCAN+rVV10 relaxation, 3 runs (14 atoms, spin-polarised): from 9 s (24 k-points, 2 steps) to 21 s (36 k-points, 6 steps) on 16 vCPUs (Intel Xeon), summing to 50 s.", "r²SCAN+rVV10 single point with band energies, 4 runs (28 atoms, spin-polarised): from 24 s (12 k-points, bands at 16 k-points) to 2.7 min (45 k-points, bands at 138 k-points) on 16 vCPUs (Intel Xeon), summing to 5.0 min.", "r²SCAN+rVV10+SOC single point with band energies (28 atoms, 12 k-points, bands at 16 k-points): 1.7 min on 16 vCPUs (Intel Xeon).", "Together these used 4.4 vCPU-hours."]}}